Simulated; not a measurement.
{"formula": "BaScMgSn2", "space_group": "I-4m2", "property": "plasma frequency and Fermi velocity", "method": {"name": "r²SCAN", "program": "The DFT code and BoltzTraP2 26.3.1", "known_error": "In our tests on 28 metals, its plasma frequencies missed the measured ones by 13% in the median and were mostly too high, most of all in the magnets Fe and FeSn, at 1.7 and 2.6 times the measured."}, "notes": ["BoltzTraP2 interpolated the bands from 153 irreducible k-points. The sums over the Fermi surface are at 300 K, without spin–orbit coupling. The plasma frequency is Drude's, unscreened. All electrons are taken to have one mean free path λ, which isn't calculated. Correlations that make electrons heavier are left out.", "These are the figures of the magnetic order that is given, and can change much with that order."], "caution": "The crystal's structure or ground state is in some doubt; see the notes after the results.", "structure": {"cell": {"a": 4.861, "c": 12.755}, "sites": [["Ba", "2a", 0, 0, 0], ["Sc", "2c", 0, 0.5, 0.25], ["Mg", "2d", 0, 0.5, 0.75], ["Sn", "4e", 0, 0, 0.3797]], "relaxed_in": "r²SCAN", "starting_structure": "a calculated one from the Alexandria database"}, "values": {"plasma_frequency_eV": 2.37, "rms_fermi_velocity_1e5_m_per_s": 3.08, "resistivity_times_mean_free_path_1e-16_ohm_m2": 28.9, "lowest_plasma_frequency_eV": 1.79, "highest_plasma_frequency_eV": 3.22, "resistivity_times_mean_free_path_along_best_axis_1e-16_ohm_m2": 16.8, "resistivity_times_mean_free_path_along_worst_axis_1e-16_ohm_m2": 45.4}, "ground_state": {"method": "r²SCAN", "program": "dft", "energy_above_hull_meV_per_atom": 49, "magnetic_order": "ferromagnetic", "kind_of_order_is_decided_in_this_method": false}, "notes_on_the_results": {"notes": ["The plasma frequency is 1.79 eV in the ab plane and 3.22 along c, with a root mean square of 2.37.", "The resistivity times λ is 45.4 × 10⁻¹⁶ Ω m² in the ab plane and 16.8 along c, with a harmonic mean of 28.9.", "The mean plasma frequency is 1.77 eV for the majority spin and 1.56 eV for the minority spin, which add in squares. In these sums the two spins have 0.31 and 0.37 states per eV and atom, with root-mean-square velocities of 3.44 and 2.75 × 10⁵ m/s. With one relaxation time, the current's spin polarisation is 13%, in favour of the majority spin.", "The remaining notes are on the crystal's structure and ground state.", "The magnetic order is undecided, since the lowest states are too close to rank with confidence. DFT often gives a metal weak moments that the real one lacks, so this one's may not be real."]}, "run_times": {"this_property": ["r²SCAN single point with band energies (5 atoms, 576 k-points, bands at 60 k-points, spin-polarised): 35 s on 4 vCPUs (AMD EPYC).", "r²SCAN single point with band energies, 2 runs (5 atoms, 576 k-points, spin-polarised): 13 s (bands at 153 k-points) and 15 s (bands at 320 k-points) on 16 vCPUs (AMD EPYC).", "BoltzTraP2, band interpolation and Boltzmann transport, 2 runs (5 atoms, 6 bands): 3 s (153 irreducible k-points) and 4 s (60 irreducible k-points) on 4 vCPUs (AMD EPYC).", "Together these used 10 vCPU-minutes."]}}